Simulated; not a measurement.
{"property": "migration barrier of a dopant or an impurity", "host": "TiO2", "host_structure": "rutile", "guest": "Li", "defect": "interstitial Li", "charge": 1, "unpaired_electrons": 0, "choice_of_charge": "Only this charge was tried. It needn't be the stable one at a given Fermi level.", "definition": "The highest point of the lowest path that was found on which the guest can travel without end in at least one direction, counted from the defect's lowest form (a form is a relaxed local minimum), at a fixed charge and spin. As for diffusion in equilibrium, the path needn't pass through that form, though a guest that starts there has to get out of it first. The guest may take a host atom's site while that atom stays beside it (within 3.3 Å for the lowest form, unless the path has a lower one, and about 4.5 Å on the way, or 0.3 Å more in the larger cell). It leaves out the energy to form the defect, and any trapping at others.", "method": "Plane-wave PAW DFT in our DFT code, on the host's r²SCAN lattice, with the supercell fixed and all atoms free. Forms were relaxed from many starts and joined by climbing-image elastic bands, in r²SCAN at 420 eV, in 72 sites with one mean-value k-point. The search then went on from its low forms and hops in 270 sites with one mean-value k-point. In all it took 43 relaxations and 24 bands in r²SCAN. r²SCAN's barrier is from single points on the deciding structures, at 520 eV with 2×2×2 k-points. HSE06's adds to each of those the change from r²SCAN to HSE06 in the 72-site cell, where both relaxed the forms and the bands. HSE06 had no search of its own. The barrier has no spin polarisation. Single points at 420 eV, with the searches' k-points, then tested the lowest form and the highest saddle against r²SCAN's triplet and, if that lay under 2.5 eV above, against a start with opposite spins. Warnings about magnetism can come from those. A charged cell has a uniform background, and no correction, which would nearly cancel in a barrier. There is no zero-point, thermal, spin–orbit or added dispersion term.", "known_errors": "Against measured barriers of interstitials, r²SCAN missed 13 in covalent semiconductors, mostly silicon, by 0.11 eV on average (at worst 0.75 too low); 5 of H, Li and He in TiO₂, SnO₂ and In₂O₃ by 0.42 eV on average (at worst 1.15 too low); and 10 loosely measured ones, most in nitrides, by 0.43 eV on average (at worst 1.15 too low). HSE06 did about as well. None was of a halogen or in HfO₂, ZrO₂ or Al₂O₃, and a measured barrier can include trapping or be along a harder direction. The search can miss a lower form or path. A second one, with other random starts and twice the effort, moved 3 of 97 barriers by over 0.1 eV. VASP, on the same structures, came within 0.02 eV of 18 r²SCAN barriers of closed-shell defects in hosts with a gap, on average, and 0.11 at worst.", "doubts": ["Some of these results are doubtful; see the notes after them."], "migration_barrier_eV": {"r2SCAN": 0.01, "HSE06": null}, "r2SCAN_barrier_is_for_travel": "along [0 0 1]", "why_null": {"HSE06": "In the smaller cell the highest point of its hop was an end that had to be held in place, so HSE06's change wasn't taken at a saddle."}, "directions": {"about": "These are r²SCAN's as relaxed, and those by extent count from form A. Directions and planes are in the conventional cell, and stand for their equivalents, which together may span more dimensions than one path does. All but the lowest had a lighter search, and so are upper bounds.", "r2SCAN_barriers_by_extent_of_travel_eV": {"along [0 0 1]": 0.01, "in all three dimensions": 1.34}}, "path": {"about": "Structures and energies here are r²SCAN's as relaxed, before the final single points, and energies count from form A. A letter stands for all of a form's copies by symmetry, and a hop may be taken either way. Up to five of the lowest forms are listed, with those on the path. Other atoms than those named may lie well off their sites.", "forms": {"A": {"r2SCAN_energy_eV": 0.0, "is": "Li between the sites. Nearest to the guest are 4 O at 1.81 to 1.83 Å."}, "B": {"r2SCAN_energy_eV": 0.01, "is": "Li between the sites. Nearest to the guest are 2 O at 1.79 Å and 4 O at 2.11 to 2.12 Å."}, "C": {"r2SCAN_energy_eV": 0.94, "is": "Li 0.8 Å from a site of Ti, with a displaced Ti atom 2.7 Å from it. Nearest to the guest are 3 O at 1.82 to 1.84 Å."}}, "hops": [{"hop": 1, "between": ["A", "A"], "largest_moves": "Li by 2.8 Å", "r2SCAN_energies_along_it_eV": [0.0, 0.01, 0.0, 0.0, 0.01, 0.01, 0.0], "is_the_highest": true}], "a_sequence_of_hops_that_repeats": [1], "at_the_highest_saddle": "Nearest to the guest are 2 O at 1.79 Å and 4 O at 2.11 Å."}, "r2SCAN_as_relaxed_by_sites_in_the_supercell_eV": {"72": 0.03, "270": 0.01}, "structures": {"about": "The cells are the host's r²SCAN ones. The atoms are those within 4.5 Å of the guest, in Å from it, as r²SCAN relaxed them. The saddle needn't lie beside the lowest form.", "space_group": "P4_2/mnm (136)", "conventional_cell_ang": [[4.597, 0.0, 0.0], [0.0, 4.597, 0.0], [0.0, 0.0, 2.953]], "supercell_ang": [[13.791, 0.0, 0.0], [0.0, 13.791, 0.0], [0.0, 0.0, 14.767]], "lowest_form": ["Li 0.00 0.00 0.00", "O 0.91 1.43 0.64", "O -0.91 -1.43 0.64", "O 1.40 -0.89 -0.79", "O -1.40 0.89 -0.79", "Ti -2.52 -0.01 0.67", "Ti 2.52 0.01 0.67", "Ti -0.01 2.50 -0.84", "Ti 0.01 -2.50 -0.84", "O -1.39 0.88 2.10", "O 1.39 -0.88 2.10", "O 0.89 1.41 -2.27", "O -0.88 -1.41 -2.28", "Ti -0.04 -2.25 2.10", "Ti 0.04 2.25 2.10", "Ti 2.22 -0.02 -2.26", "Ti -2.22 0.02 -2.26", "O -0.90 3.22 0.67", "O 0.90 -3.22 0.67", "O -3.22 -0.90 -0.84", "O 3.22 0.90 -0.84", "O 0.90 1.39 3.61", "O -0.89 -1.39 3.61", "O -3.22 -0.90 2.16", "O 3.22 0.90 2.16", "O -3.73 1.40 0.66", "O 3.73 -1.40 0.66", "O -0.91 3.21 -2.32", "O 0.91 -3.21 -2.32", "O -1.40 -3.74 -0.83", "O 1.40 3.74 -0.83", "O -1.39 0.90 -3.77", "O 1.39 -0.90 -3.77", "Ti -2.26 0.05 3.60", "Ti 2.26 -0.05 3.60", "Ti -0.04 -2.28 -3.78", "Ti 0.04 2.28 -3.78", "O 1.41 3.70 2.13", "O -1.41 -3.70 2.13"], "highest_saddle": ["Li 0.00 0.00 0.00", "O -1.51 0.97 0.00", "O 1.51 -0.97 0.00", "O 0.83 1.34 1.40", "O -0.83 -1.34 1.40", "O -0.83 -1.34 -1.41", "O 0.83 1.34 -1.41", "Ti 0.02 -2.55 0.00", "Ti -0.02 2.55 0.00", "Ti 2.39 -0.04 1.47", "Ti -2.39 0.04 -1.47", "Ti -2.39 0.04 1.47", "Ti 2.39 -0.04 -1.47", "O 3.21 0.91 0.00", "O -3.21 -0.91 0.00", "O -1.41 0.90 2.95", "O 1.41 -0.90 2.95", "O 1.41 -0.90 -2.95", "O -1.41 0.90 -2.95", "Ti 0.04 2.19 2.91", "Ti -0.05 -2.19 2.91", "Ti -0.04 -2.19 -2.91", "Ti 0.05 2.19 -2.91", "O 0.89 -3.23 1.51", "O -0.89 3.23 1.51", "O -0.89 3.23 -1.51", "O 0.89 -3.23 -1.51", "O 1.41 3.73 0.00", "O -1.41 -3.73 0.00", "O 3.73 -1.40 1.49", "O -3.73 1.40 1.49", "O 3.73 -1.40 -1.49", "O -3.73 1.40 -1.49", "O 3.19 0.91 2.95", "O -3.19 -0.91 2.95", "O 3.19 0.91 -2.95", "O -3.19 -0.91 -2.95"]}, "notes_on_the_results": {"doubts": ["The lowest form's or the saddle's largest moves, in the smaller cell and then in HSE06, add up to over 0.8 Å, so HSE06's value is less sure."]}, "warnings_in_any_run_including_those_set_aside": {"cutoff_below_recommended": "The cutoff of 420 eV is below the recommended 500 eV.", "barrier_in_doubt": "The path is highest at an end point, so it has no barrier, to the accuracy of force_tolerance.", "neb_end_point": "The last end point has a residual force of 0.349 eV/Å, so the barrier from this end point is underestimated.", "lost_moment": "An atom or the cell lost its initial magnetic moment.", "no_starting_moments": "The calculation may have missed a lower-energy magnetic state."}, "run_times": ["a first look at one charge, with several r²SCAN relaxations side by side, in our DFT code (73 atoms): 171 s on 16 vCPUs (AMD EPYC).", "a stretch of the search, which is many r²SCAN relaxations and elastic bands, in our DFT code, 3 runs (73 to 271 atoms): 1,306 to 6,109 s each on 16 vCPUs (AMD EPYC).", "r²SCAN single point, in our DFT code, 2 runs (73 atoms): 14 to 15 s each on 16 vCPUs (AMD EPYC).", "r²SCAN single point, at the higher cutoff and on the finer mesh, in our DFT code, 3 runs (271 atoms): 296 to 357 s each on 16 vCPUs (AMD EPYC).", "relaxations in r²SCAN and then in HSE06, in our DFT code, 2 runs (73 atoms): 66 to 79 s each on 16 vCPUs (AMD EPYC).", "elastic bands in r²SCAN and then in HSE06, with their ends' relaxations, in our DFT code (73 atoms): 457 s on 16 vCPUs (AMD EPYC).", "HSE06 single point, in our DFT code (73 atoms): 51 s on 16 vCPUs (AMD EPYC).", "r²SCAN single points that test a closed shell against spin-polarised states, in our DFT code, 3 runs (73 to 271 atoms): 40 to 841 s each on 16 vCPUs (AMD EPYC)."]}